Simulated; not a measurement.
{"formula": "SrCa4La", "space_group": "P4/mmm", "property": "relaxed structure and formation energy", "method": {"name": "r²SCAN", "program": "dft", "known_error": "On alloys and other crystals with few anions or none in our tests, it missed measured formation enthalpies by 0.05 eV per atom and volumes by 1.5% on average. Its competing phases and elements may have used any of our builds. Put on one zero, their energies agreed within 0.13 meV per atom in nine of ten, but about one magnetic run in fifty ended in another state."}, "notes": ["A learned potential took the relaxation's first steps, and DFT finished it. No distortion of lower symmetry was looked for, except any that an order of spins or orbitals brings, so the crystal may be unstable against one.", "The hull is built from a list of measured and predicted phases of these elements, in the same method. Most of those were relaxed by a learned potential and then loosely by DFT, which in a few left the potential's cell as it was.", "The states at the Fermi level are averaged over about 0.1 eV.", "A label such as Ca1 counts that element's sites, in the structure's order.", "Our list of phases has no other structure of this formula, so none was compared.", "r²SCAN can give a metal moments that are too large, or that the real one lacks, and can choose the wrong order."], "values": {"formation_energy_eV_per_atom": 0.041, "energy_above_hull_meV_per_atom": 44, "cohesive_energy_eV_per_atom": 2.3, "band_gap_eV": 0.0, "states_at_fermi_level_per_eV_per_atom": 0.92, "unenhanced_sommerfeld_coefficient_mJ_per_K2_per_mol_of_atoms": 2.18, "density_g_per_cm3": 2.39, "volume_Å3_per_atom": 44.72, "magnetic_order": "ferromagnetic", "kind_of_order_is_decided_in_this_method": true, "net_moment_μB_per_formula_unit": 2.01, "dimensions_of_bonding": 3, "is_polar": false, "nearest_neighbours_Å": {"Ca–La": 3.82, "Ca–Ca": 3.9, "Sr–Sr": 4.05}, "neighbours": {"Sr": "4 Sr at 4.05 Å and 8 Ca at 4.14 Å [cuboctahedron]", "Ca1": "4 La at 3.82 Å and 8 Ca (4 at 3.90 and 4 at 4.05 Å) [cuboctahedron]", "Ca2": "8 Ca (4 at 3.90 and 4 at 4.05 Å) and 4 Sr at 4.14 Å [cuboctahedron]", "La": "8 Ca at 3.82 Å and 4 La at 4.05 Å [cuboctahedron]"}, "energy_above_that_mixture_meV_per_atom": 44}, "structure": {"cell": {"a": 4.053, "c": 16.334}, "sites": [["Sr", "1a", 0, 0, 0], ["Ca", "2g", 0, 0, 0.345], ["Ca", "2h", 0.5, 0.5, 0.183], ["La", "1d", 0.5, 0.5, 0.5]], "relaxed_in": "r²SCAN", "before_relaxation": {"source": "a calculated one from the Alexandria database", "space_group": "P4/mmm", "cell": {"a": 3.957, "c": 16.458}, "sites": [["Sr", "1a", 0, 0, 0], ["Ca", "2g", 0, 0, 0.3438], ["Ca", "2h", 0.5, 0.5, 0.1804], ["La", "1d", 0.5, 0.5, 0.5]]}}, "notes_on_the_results": {"notes": ["The formation energy is relative to fcc Sr (ferromagnetic in r²SCAN, unlike the real metal; the moments lower that metal by about 8 meV per Sr atom), fcc Ca and double hcp La."]}, "run_times": {"relaxation_and_ground_state": ["The learned potential PET-MAD, first guess at the structure, which DFT may not use (6 atoms): 10 s on 4 vCPUs (AMD EPYC).", "r²SCAN single point, 7 runs: from 8 s (6 atoms, 144 k-points, light settings) to 35 s (6 atoms, 256 k-points, spin-polarised, light settings) on 4 vCPUs (AMD EPYC), summing to 2.7 min.", "r²SCAN single point, 3 runs (spin-polarised, light settings): from 16 s (12 atoms, 72 k-points) to 68 s (24 atoms, 64 k-points) on 16 vCPUs (AMD EPYC), summing to 1.8 min.", "r²SCAN relaxation, 6 runs (spin-polarised): from 28 s (6 atoms, 196 k-points, 9 steps) to 2.6 min (24 atoms, 128 k-points, 2 steps) on 16 vCPUs (AMD EPYC), summing to 8.0 min.", "r²SCAN single point with band energies (6 atoms, 512 k-points, bands at 103 k-points, spin-polarised): 20 s on 16 vCPUs (AMD EPYC).", "Together these used 2.9 vCPU-hours."]}}